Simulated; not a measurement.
{"formula": "CaHfAs2", "space_group": "R-3m", "property": "plasma frequency and Fermi velocity", "method": {"name": "r²SCAN", "program": "The DFT code and BoltzTraP2 26.3.1", "known_error": "In our tests on 28 metals, its plasma frequencies missed the measured ones by 13% in the median and were mostly too high, most of all in the magnets Fe and FeSn, at 1.7 and 2.6 times the measured."}, "notes": ["BoltzTraP2 interpolated the bands from 266 irreducible k-points. The sums over the Fermi surface are at 300 K, without spin–orbit coupling. The plasma frequency is Drude's, unscreened. All electrons are taken to have one mean free path λ, which isn't calculated. Correlations that make electrons heavier are left out."], "structure": {"cell": {"a": 3.941, "c": 20.302}, "sites": [["Ca", "3a", 0, 0, 0], ["Hf", "3b", 0, 0, 0.5], ["As", "6c", 0, 0, 0.2413]], "relaxed_in": "r²SCAN", "starting_structure": "a calculated one from the Alexandria database"}, "values": {"plasma_frequency_eV": 2.01, "rms_fermi_velocity_1e5_m_per_s": 5.78, "resistivity_times_mean_free_path_1e-16_ohm_m2": 71.5, "lowest_plasma_frequency_eV": 1.71, "highest_plasma_frequency_eV": 2.14, "resistivity_times_mean_free_path_along_best_axis_1e-16_ohm_m2": 63.8, "resistivity_times_mean_free_path_along_worst_axis_1e-16_ohm_m2": 94.1}, "ground_state": {"method": "r²SCAN", "program": "dft", "energy_above_hull_meV_per_atom": 0, "magnetic_order": "none"}, "notes_on_the_results": {"notes": ["The plasma frequency is 2.14 eV in the ab plane and 1.71 along c, with a root mean square of 2.01. On their own k-mesh, these sums have 0.10 states per eV and atom at the Fermi level.", "The resistivity times λ is 63.8 × 10⁻¹⁶ Ω m² in the ab plane and 94.1 along c, with a harmonic mean of 71.5."]}, "run_times": {"this_property": ["r²SCAN single point with band energies, 3 runs (4 atoms, 500 k-points): from 13 s (bands at 98 k-points) to 15 s (bands at 320 k-points) on 4 vCPUs (AMD EPYC), summing to 43 s.", "BoltzTraP2, band interpolation and Boltzmann transport, 2 runs (4 atoms, 4 bands): 6 s (98 irreducible k-points) and 7 s (266 irreducible k-points) on 4 vCPUs (AMD EPYC).", "Together these used 3.7 vCPU-minutes."]}}